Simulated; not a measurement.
{"formula": "Mg14GaBi", "space_group": "P-6m2", "property": "optical response and colour of a metal", "method": {"name": "r²SCAN", "program": "dft", "known_error": "In our tests on 21 metals, its reflectance near 633 nm missed the measured one by 4 percentage points in the median, but by 19 to 28 in copper, TiN and AuAl₂, and in an earlier test by 38 in VN."}, "notes": ["The spectrum is that of independent particles, without local fields or spin–orbit coupling. The free electrons' damping isn't calculated, but taken as 0.1 eV. The transitions between bands are smeared by 0.1 eV, and their lifetimes, which would smooth peaks and dips, are left out.", "A reflectance is a flat surface's at normal incidence, and the colour is that of its mirror reflection in daylight. They and ε are means over polarisations. The film is free-standing and has that mean ε, and the sunlight is AM1.5G. The sphere is far smaller than the wavelength, and a value for a range is a mean over photon energy.", "The lowest plasmon is taken as the first energy at which ε₁ rises through zero with an ε₂ under 2, or under 5 if that zero is sharp. The strongest peak of energy loss can lie far higher. Over 8 eV ε₁ often grazes zero, so the plasmon can be many eV wide, and another zero could have counted. Its energy hasn't been tested against measurement."], "caution": "The crystal's structure or ground state is in some doubt; see the notes after the results.", "values": {"unscreened_plasma_energy_of_free_electrons_eV": 4.75, "least_unscreened_plasma_energy_over_polarisations_eV": 4.57, "polarisation_of_plasmon_and_onset": "along c", "lowest_plasmon_eV": 11.4, "interband_onset_eV": null, "reflectance_percent": {"450 nm": 86, "550 nm": 85, "633 nm": 85, "650 nm": 85}, "permittivity_at_633_nm": {"ε1": -33, "ε2": 19}, "interband_ε2": {"0.5 eV": 169, "0.75 eV": 104, "1 eV": 73, "1.25 eV": 51, "1.5 eV": 42, "2 eV": 18, "3 eV": 4.9, "5 eV": 0.96}, "plasmonic_quality_−ε1/ε2_at_633_nm": 1.7, "colour_CIELAB": {"L*": 94, "a*": 0, "b*": 0, "C*": 0}, "sunlight_absorbed_by_an_opaque_piece_percent": 16, "daylight_through_a_10_nm_film_percent": 18, "width_of_hyperbolic_range_eV": 0.0, "absorption_of_a_small_sphere_in_water_um2_per_um3": {"400 to 700 nm": 6.2, "700 to 1350 nm": 1.7}, "mean_interband_ε2_from_800_to_2500_nm": 79}, "structure": {"cell": {"a": 6.328, "c": 10.348}, "sites": [["Mg", "2g", 0, 0, 0.2506], ["Mg", "3j", 0.835, 0.165, 0], ["Mg", "3k", 0.8332, 0.1668, 0.5], ["Mg", "6n", 0.5006, 0.4994, 0.241], ["Ga", "1c", "1/3", "2/3", 0], ["Bi", "1d", "1/3", "2/3", 0.5]], "relaxed_in": "r²SCAN", "starting_structure": "a calculated one from the Materials Project"}, "ground_state": {"method": "r²SCAN", "program": "dft", "energy_above_hull_meV_per_atom": 56, "magnetic_order": "none"}, "notes_on_the_results": {"notes": ["The free electrons' plasma energy is 4.75 eV (4.6 across c and 5.1 along c). The plasmon is given for light polarised along c, where the crystal conducts best. With the transitions between bands, the lowest plasmon lies at 11.40 eV, where that polarisation's ε₁ rises through zero and ε₂, with the free electrons' part, is 0.09.", "For light polarised along c, the ε₂ of the transitions between bands is already over 1 at 0.3 eV, the lowest energy that is looked at, so no onset is given. A clear window, in which it stays under 1 just above the plasmon, is looked for only where the plasmon lies under 5 eV.", "At 633 nm, depending on the polarisation, it reflects 83% across c and 88% along c, a contrast of 4 points by the unrounded values.", "The absorption of a small sphere of it in water has no strong, clear peak between 0.5 and 5 eV, but rises to 216 μm² per μm³ by 5 eV. The sphere's plasmon needs ε₁ near −3.5 and a small ε₂.", "The remaining notes are on the crystal's structure and ground state.", "Learned potentials relaxed some other structures of this formula and put them higher, and DFT didn't calculate them, so one may still be lower."]}, "run_times": {"this_property": ["r²SCAN single point with independent-particle optics (16 atoms, 245 k-points, 190 bands, k·p interpolation between the k-points): 2.7 min on 4 vCPUs (Intel Xeon 6975P-C)."]}}